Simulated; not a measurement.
{"formula": "RbLiNbF6", "space_group": "P-31c", "property": "refractive index and optical absorption", "method": {"name": "r²SCAN by independent particles, moved to HSE06's gap, without excitons, local fields, phonons or spin–orbit coupling", "program": "dft", "known_error": "We have no test on magnets, and in our tests on 54 other crystals with direct gaps over 1.2 eV, it missed the refractive index measured below the gap by 3% on average."}, "notes": ["The onsets share the error of HSE06's gap. In our one test on a magnet of a 4d or 5d metal HSE06's gap was about 2 eV wider than the measured one, and in 44 magnetic insulators of 3d metals it missed by 0.7 eV on average.", "Coordinates of k are in the reciprocal axes of the conventional cell.", "The remaining notes are on the crystal's structure and ground state.", "r²SCAN can choose the wrong magnetic order, or give one to a crystal that really has none."], "caution": "Some of these results are doubtful; see the notes after them.", "structure": {"cell": {"a": 5.407, "c": 12.017}, "sites": [["Rb", "2b", 0, 0, 0], ["Li", "2c", "1/3", "2/3", 0.25], ["Nb", "2d", "2/3", "1/3", 0.25], ["F", "12i", 0.0047, 0.3792, 0.6613]], "relaxed_in": "r²SCAN", "starting_structure": "a calculated one from the Alexandria database"}, "values": {"refractive_index_at_long_wavelengths": 1.44, "electronic_permittivity": 2.07, "refractive_index_at_589_nm": 1.45, "birefringence_at_long_wavelengths": 0.002, "birefringence_at_589_nm": 0.002, "abbe_number": null, "onset_of_direct_absorption_at_1_per_μm_eV": 7.24, "onset_above_band_gap_eV": 4.8, "onset_of_direct_absorption_at_10_per_μm_eV": 8.34, "direct_absorption_at_589_nm_per_μm": 0, "efficiency_of_an_ideal_solar_cell_0.5_μm_thick_by_direct_absorption_percent": 0.5}, "ground_state": {"method": "r²SCAN", "program": "dft", "energy_above_hull_meV_per_atom": 43, "magnetic_order": "ferromagnetic", "kind_of_order_is_decided_in_this_method": false}, "notes_on_the_results": {"notes": ["Every transition is moved up by 1.54 eV, which makes the least direct gap 2.44 eV, as in HSE06. That is also its band gap.", "The transition across r²SCAN's least direct gap, at a point near k = (0.33, 0.3, 0.27), is forbidden or nearly so: its Kane energy 2|p|²/m is under 0.01 eV. No transition at that point up to 3.0 eV higher has a mean Kane energy of 1 eV.", "Direct absorption that is under 1 per μm, but can still matter in a thick piece, begins at the least direct gap of 2.44 eV.", "Some polarisation reaches 1 per μm at 6.80 eV, and at 8.05 eV all of them do, a spread of 1.25 eV. By axis, it is first reached at 8.05 eV across c and 6.80 eV along c. In between, the strongest absorption falls back to 0.51 per μm, at 7.68 eV.", "Up to 9 eV, the mean ε₂, smoothed by 0.1 eV, has peaks of 2.2 at 8.5 eV and 2.4 at 8.9 eV.", "The mean index rises by 0.0004 from 656 to 486 nm, for an Abbe number of 1258.0, which doesn't count, since the crystal absorbs at or near those wavelengths.", "Sunlight (AM1.5G) offers 7.0 mA/cm² above the band gap of 2.44 eV, of which a film 500 nm thick on a mirror, with no reflection at its front, absorbs 0.3. With only the radiative loss of a perfect absorber with that gap, a film's efficiency would be 0.5%. That is as uncertain as the absorption near the edge.", "The shift exceeds the gap that it corrects, so the strength of the absorption near the edge is uncertain. Where that absorption is strong, the index is uncertain too, even at long wavelengths. In a magnet one shift for all transitions is crude, and those within an ion's own shell, which colour many such crystals, are missing.", "The remaining notes are on the crystal's structure and ground state.", "The magnetic order is undecided, since the lowest states are too close to rank with confidence.", "Without a U, the gap in r²SCAN of a compound with moments on an open d shell can be several times too narrow."]}, "run_times": {"this_property": ["HSE06 single point with band energies (18 atoms, 32 k-points, bands at 4 k-points, spin-polarised): 32 s on 16 vCPUs (AMD EPYC).", "r²SCAN single point with independent-particle optics (18 atoms, 147 k-points, 140 bands, k·p interpolation between the k-points, spin-polarised): 43 s on 16 vCPUs (Intel Xeon).", "r²SCAN single point with independent-particle optics (18 atoms, 147 k-points, 1 k-point for the optics, 35 empty bands, spin-polarised): 26 s on 16 vCPUs (Intel Xeon).", "Together these used 27 vCPU-minutes."]}}